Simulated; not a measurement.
{"formula": "ZrCuGaGe", "space_group": "P4/nmm", "property": "relaxed structure and formation energy", "method": {"name": "r²SCAN", "program": "dft", "known_error": "On alloys and other crystals with few anions or none in our tests, it missed measured formation enthalpies by 0.05 eV per atom and volumes by 1.5% on average. Its competing phases and elements may have used any of our builds. Put on one zero, their energies agreed within 0.13 meV per atom in nine of ten, but about one magnetic run in fifty ended in another state."}, "notes": ["A learned potential took the relaxation's first steps, and DFT finished it. No distortion of lower symmetry was looked for, except any that an order of spins or orbitals brings, so the crystal may be unstable against one.", "The hull is built from a list of measured and predicted phases of these elements, in the same method. Most of those were relaxed by a learned potential and then loosely by DFT, which in a few left the potential's cell as it was.", "In our tests the cohesive energies of 22 transition metals missed by 0.4 eV per atom on average, and a compound carries its elements' errors in proportion.", "The states at the Fermi level are averaged over about 0.1 eV.", "Our list of phases has no other structure of this formula, so none was compared."], "structure": {"origin_choice": 2, "cell": {"a": 3.827, "c": 9.028}, "sites": [["Zr", "2c", 0.25, 0.25, 0.2469], ["Cu", "2a", 0.75, 0.25, 0], ["Ga", "2b", 0.75, 0.25, 0.5], ["Ge", "2c", 0.25, 0.25, 0.8161]], "relaxed_in": "r²SCAN", "before_relaxation": {"source": "a calculated one from the Alexandria database", "space_group": "P4/nmm", "origin_choice": 2, "cell": {"a": 3.867, "c": 9.022}, "sites": [["Zr", "2c", 0.25, 0.25, 0.2465], ["Cu", "2a", 0.75, 0.25, 0], ["Ga", "2b", 0.75, 0.25, 0.5], ["Ge", "2c", 0.25, 0.25, 0.811]]}}, "values": {"formation_energy_eV_per_atom": -0.451, "energy_above_hull_meV_per_atom": 70, "cohesive_energy_eV_per_atom": 4.53, "band_gap_eV": 0.0, "states_at_fermi_level_per_eV_per_atom": 0.49, "unenhanced_sommerfeld_coefficient_mJ_per_K2_per_mol_of_atoms": 1.15, "density_g_per_cm3": 7.46, "volume_Å3_per_atom": 16.53, "magnetic_order": "none", "dimensions_of_bonding": 3, "is_polar": false, "nearest_neighbours_Å": {"Cu–Ge": 2.53, "Ga–Ga": 2.71, "Zr–Ge": 2.77}, "neighbours": {"Zr": "4 Ge at 2.77 Å, 4 Cu at 2.94 Å and 4 Ga at 2.98 Å [distorted cuboctahedron]", "Cu": "4 Ge at 2.53 Å, 4 Cu at 2.71 Å and 4 Zr at 2.94 Å [cuboctahedron]", "Ga": "4 Ga at 2.71 Å and 4 Zr at 2.98 Å", "Ge": "4 Cu at 2.53 Å and 4 Zr at 2.77 Å"}, "shortest_distances_of_other_pairs_Å": {"Ga–Ge": 3.44, "Zr–Zr": 3.83, "Ge–Ge": 3.83}, "lowest_mixture_of_other_formulas": [{"formula": "ZrCuGe", "space_group": "I4/mmm", "share_of_atoms": 0.341, "formation_energy_eV_per_atom": -0.643, "structure_is_by_analogy": true}, {"formula": "ZrCu6Ga6", "space_group": "Immm", "share_of_atoms": 0.295, "formation_energy_eV_per_atom": -0.271, "structure_is_from": "Alexandria"}, {"formula": "Zr2GaGe3", "space_group": "Amm2", "share_of_atoms": 0.273, "formation_energy_eV_per_atom": -0.638, "structure_is_by_analogy": true}, {"formula": "ZrGa3", "space_group": "I4/mmm", "share_of_atoms": 0.091, "formation_energy_eV_per_atom": -0.521, "structure_is_from": "the Materials Project"}], "energy_above_that_mixture_meV_per_atom": 70}, "notes_on_the_results": {"notes": ["The formation energy is relative to ω-Zr (lower in r²SCAN than its usual form), fcc Cu, α-Ga and diamond Ge.", "No lower state came from starting with parallel or opposed spins."]}, "run_times": {"relaxation_and_ground_state": ["The learned potential PET-MAD, first guess at the structure, which DFT may not use (8 atoms): 12 s on 4 vCPUs (AMD EPYC).", "r²SCAN single point, 9 runs: from 10 s (8 atoms, 72 k-points, spin-polarised) to 30 s (16 atoms, 128 k-points, spin-polarised, light settings) on 4 vCPUs (AMD EPYC), summing to 2.5 min.", "r²SCAN single point, 2 runs (16 atoms, 128 k-points, spin-polarised, light settings): 11 to 13 s each on 16 vCPUs (AMD EPYC).", "r²SCAN relaxation (8 atoms, 294 k-points, 6 steps): 17 s on 4 vCPUs (AMD EPYC).", "r²SCAN single point with band energies (8 atoms, 300 k-points, bands at 160 k-points): 17 s on 4 vCPUs (AMD EPYC).", "Together these used 20 vCPU-minutes."]}}